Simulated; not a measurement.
{"formula": "Hf3Co2IrGa3", "space_group": "P-62m", "property": "magnetic ground state among collinear orders", "method": {"name": "r²SCAN", "program": "dft", "known_error": "On metals of V to Ni other than oxides and halides in our tests, it told rightly whether a magnet has a net moment or is an antiferromagnet in 82 of 96, made strong magnets' net moments 14% too large on average, and gave moments to 13 of 22 that have no magnetic order. Its competing phases and elements may have used any of our builds. Put on one zero, their energies agreed within 0.13 meV per atom in nine of ten, but about one magnetic run in fifty ended in another state."}, "notes": ["The moments are spins alone, and a site's is that within a sphere whose radius is about 0.4 of its atom's shortest bond.", "The values with spin–orbit coupling rest on a further run, with no atom moved and the spins started along c. All the others leave it out.", "The polarisation is averaged over about 0.1 eV.", "Moments that are too large can reverse the polarisation's sign, as they do in iron.", "r²SCAN puts the magnetic metals Cr, Fe and Co too low in energy beside many of their compounds, so one that has been made can seem unstable, most of all where that element is among its competing phases.", "In our tests r²SCAN made most magnetic metals' net moments too large, a few by over half. A weak moment can be several times too large, and even a large one may not be real."], "caution": "Some of these results are doubtful; see the notes after them.", "values": {"magnetic_order": "ferrimagnetic", "kind_of_order_is_decided_in_this_method": true, "net_moment_μB_per_formula_unit": 0.27, "magnetisation_T": 0.022, "site_moments_μB": {"Co": [0.96, -0.96], "Ir": 0.2}, "spin_polarisation_at_fermi_level_percent": 6, "with_spin_orbit": {"sizes_of_spin_moments_μB": {"Co": 0.95, "Ir": 0.19}, "net_spin_moment_μB_per_formula_unit": 0.31}, "without_it_on_the_same_k_points": {"sizes_of_spin_moments_μB": {"Co": 0.95, "Ir": 0.22}, "net_spin_moment_μB_per_formula_unit": 0.35}, "list_of_orders": [{"order": "the ground state's order (spins opposed in none of the Co–Co pairs at 3.27 Å and all at 4.08 Å)", "energy_meV_per_magnetic_atom": -23}, {"order": "spins opposed in none of the Co–Co pairs at 3.27 Å and 2/3 at 4.08 Å", "energy_meV_per_magnetic_atom": -13.8}, {"order": "spins opposed in none of the Co–Co pairs at 3.27 Å and 1/3 at 4.08 Å", "energy_meV_per_magnetic_atom": -1.2}, {"order": "parallel spins (0.7 μB on Co)", "energy_meV_per_magnetic_atom": 0}, {"order": "spins opposed in all of the Co–Co pairs at 3.27 Å and all at 4.08 Å (0.3 μB on Co and no moment on Ir)", "energy_meV_per_magnetic_atom": 54}]}, "structure": {"cell": {"a": 7.07, "c": 3.265}, "sites": [["Hf", "3f", 0.3966, 0, 0], ["Co", "2d", "1/3", "2/3", 0.5], ["Ir", "1a", 0, 0, 0], ["Ga", "3g", 0.7187, 0, 0.5]], "relaxed_in": "r²SCAN", "starting_structure": "a calculated one from the Open Quantum Materials Database"}, "ground_state": {"method": "r²SCAN", "program": "dft", "energy_above_hull_meV_per_atom": 36}, "notes_on_the_results": {"notes": ["By their coarse meshes of k-points, the list's energies can be several meV off.", "Spins are parallel out to 3.27 Å, and opposed in all of the Co–Co pairs at 4.08 Å and in all at 5.23 Å.", "This is the lowest state found from 11 collinear starts. The list's distances and energies, per Co, are from rougher runs with fewer k-points, on the structure relaxed from parallel spins. With the two compared states relaxed and with the full k-points, this state lies 20 meV per Co below parallel spins. The list leaves out further states, from +42 up."]}}